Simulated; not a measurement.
{"conductor": "TiSi2 (C54)", "space_group": "Fddd", "boundary": "(113) twin boundary", "disorientation_deg": 69, "guest": "W in place of Si", "series": ["The resistance that guests add to the (113) twin boundary of TiSi2 (C54)", "The resistance that W adds to conductors' grain boundaries"], "method": "Landauer transmission at zero bias between two semi-infinite perfect crystals, from plane-wave PAW DFT in our DFT code, in r²SCAN, PBEsol and LAK (the meta-GGA of Lebeda, Aschebrock and Kümmel), all on one structure. The junction's potential comes from a slab of 128 atoms, with about 15 Å or more of each crystal, k-points that span 38 Å or more, a Gaussian smearing of 0.1 eV and no search for lower electronic states. Each crystal's potential comes from a bulk run of its own. The plane waves fade out smoothly around 360 eV in r²SCAN, 330 eV in PBEsol and 570 eV in LAK. The conductance per area, G, is averaged over the electrons' energies at 300 K, with the atoms at rest, and is summed over 745 inequivalent k-points in r²SCAN, which the program refined. With G₁ and G₂ the perfect crystals' ballistic conductances, the specific resistance is 1/G − (1/G₁ + 1/G₂)/2, a formula that takes the arriving electrons' directions to be randomised. 1 fΩ m² is 10⁻¹⁵ Ω m². Those sizes and methods are of the cell with 2.79 guests per nm². The clean boundary has the same cutoffs, in its own repeat.", "structure_found_by": "The clean boundary is flat, ordered and at 0 K. 7,218 trials on interatomic potentials, ranked by the learned potential PET-MAD, proposed its forms, at the crystal's own composition. r²SCAN relaxed the best in a periodic bicrystal, whose boundaries are about 14 Å apart, and this is the lowest that ended soundly, or the simplest that ties with it. It was then set between two perfect crystals at r²SCAN's lattice, which were held at the offset of that bicrystal's grains, and r²SCAN relaxed the 20 Å between them again, in a slab with about 7 Å or more of each. At 1.4 guests per nm², a learned potential proposed the guest's sites, r²SCAN relaxed 7 of them, and the lowest sound one was taken. Each denser cell starts from that site in a smaller repeat, with no new search, so it needn't be the lowest form at its coverage, and whether it would form wasn't calculated. Every cell was relaxed as a bicrystal with guests at one of its two boundaries, whose grains could part and slide, and then between perfect crystals as the clean one was. The guests are an ordered array, and not a random one. The dilute guest had no moment over 0.1 μB, so no cell has spin.", "tests": "On 15 ordered grain boundaries in 11 conductors, 25 Å of each crystal in the slab changed the resistance by at most 0.5%. Relaxing a region about 10 Å thicker around each of those boundaries changed its resistance by at most 2%. As a second code, SIESTA with TBtrans repeated 200 of our smaller ordered boundaries in PBEsol, on the same structures and by the same formula. Of those, 95 had a guest, and 183 were drawn at random. It gave no result on 2 more. Our DFT code's whole resistance differed from SIESTA's by a median 1.3%, and by at most 20%. In seven null tests, in which the guest was the host's own atom in a shaken supercell, the resistance came within 1.5% of the clean boundary's, and our margin for a real change is twice that. Without the refined run, what the guests add in the main method moved by a median 0.2% of the clean boundary's resistance, and by at most 3%, in 51 cells of 19 cases. A null test at copper's coherent twin was then 3.6% off, so without that run the margin is 7% at a boundary that reflects under a tenth.", "lab_check": "We found no usable measurement of what a known amount of an impurity adds to a boundary's resistance. On elemental metals' clean boundaries this method missed its lab check, as in earlier studies, since real polycrystals resisted up to several times as much.", "the_dilute_site": {"about": "In r²SCAN, PBEsol and RPBE, on r²SCAN's structures, scaled to each method's lattice, at a fixed length and at 0 K. A negative energy favours the boundary over the guest's lowest such site in the bulk. In 20 tests, twice the area moved such an energy by about 0.04 eV on average (3 to 6% of the mean size), and by 0.2 eV at most. The lab check above isn't of these energies.", "sort": "in place of Si", "distance_from_the_boundary's_plane_A": 0.68, "segregation_energy_eV": {"r²SCAN": -1.81, "PBEsol": -1.77, "RPBE": -1.65}}, "by_coverage": [{"guests_per_nm2": 1.4, "guests'_spacing_along_their_rows_and_between_those_A": [8.3, 8.6], "doubts": ["Some of these results are doubtful; see the notes after them."], "results": {"r²SCAN": {"specific_resistance_fOhm_m2": 1.72, "conductance_per_fOhm_m2": 0.2959, "perfect_crystal's_ballistic_conductance_per_fOhm_m2": 0.601, "percent_of_channels_reflected": 50.8, "program's_estimate_of_the_k_sum's_error_in_the_conductance_percent": 0.7}, "PBEsol": {"specific_resistance_fOhm_m2": 1.71, "conductance_per_fOhm_m2": 0.2965, "perfect_crystal's_ballistic_conductance_per_fOhm_m2": 0.601, "percent_of_channels_reflected": 50.6, "program's_estimate_of_the_k_sum's_error_in_the_conductance_percent": 0.7}, "LAK": {"specific_resistance_fOhm_m2": 1.69, "conductance_per_fOhm_m2": 0.2992, "perfect_crystal's_ballistic_conductance_per_fOhm_m2": 0.605, "percent_of_channels_reflected": 50.6, "program's_estimate_of_the_k_sum's_error_in_the_conductance_percent": 0.7}}, "clean_boundary's_specific_resistance_fOhm_m2": {"r²SCAN": 1.67, "PBEsol": 1.66, "LAK": 1.66}, "added_resistance_fOhm_m2": {"r²SCAN": 0.04, "PBEsol": 0.05, "LAK": 0.03}, "added_as_percent_of_the_clean": {"r²SCAN": 3, "PBEsol": 3, "LAK": 2}, "agreement": "The change is within our margin of 3% in some of the methods.", "in_r²SCAN": {"guest's_neighbours_within_1.25_times_its_shortest_bonds_A": {"Si": [2.62, 2.63, 2.65, 2.66, 2.66, 2.76, 2.81, 3.19], "Ti": [2.67, 2.82, 2.84, 3.07, 3.16]}, "widening_over_the_clean_boundary_A": 0.05, "grains'_slide_from_the_start_A": 0.06, "largest_change_in_a_distance_under_3.5_A_from_the_start_A": 0.04, "guest's_Bader_charge_e": -0.01}, "notes_on_the_results": {"doubts": ["In r²SCAN and PBEsol and LAK this cell or the clean one lacks the second, refined self-consistent run, so their difference is less sure."]}}, {"guests_per_nm2": 2.79, "guests'_spacing_along_their_rows_and_between_those_A": [4.8, 7.5], "doubts": ["Some of these results are doubtful; see the notes after them."], "results": {"r²SCAN": {"specific_resistance_fOhm_m2": 1.74, "conductance_per_fOhm_m2": 0.2936, "perfect_crystal's_ballistic_conductance_per_fOhm_m2": 0.601, "percent_of_channels_reflected": 51.1, "program's_estimate_of_the_k_sum's_error_in_the_conductance_percent": 0.7}, "PBEsol": {"specific_resistance_fOhm_m2": 1.74, "conductance_per_fOhm_m2": 0.2935, "perfect_crystal's_ballistic_conductance_per_fOhm_m2": 0.6, "percent_of_channels_reflected": 51.1, "program's_estimate_of_the_k_sum's_error_in_the_conductance_percent": 0.7}, "LAK": {"specific_resistance_fOhm_m2": 1.7, "conductance_per_fOhm_m2": 0.2976, "perfect_crystal's_ballistic_conductance_per_fOhm_m2": 0.604, "percent_of_channels_reflected": 50.7, "program's_estimate_of_the_k_sum's_error_in_the_conductance_percent": 0.7}}, "clean_boundary's_specific_resistance_fOhm_m2": {"r²SCAN": 1.67, "PBEsol": 1.66, "LAK": 1.66}, "added_resistance_fOhm_m2": {"r²SCAN": 0.07, "PBEsol": 0.08, "LAK": 0.04}, "added_as_percent_of_the_clean": {"r²SCAN": 4, "PBEsol": 5, "LAK": 3}, "agreement": "The change is within our margin of 3% in some of the methods.", "in_r²SCAN": {"guest's_neighbours_within_1.25_times_its_shortest_bonds_A": {"Si": [2.67, 2.67, 2.69, 2.77, 2.78, 2.79, 3.05, 3.09], "Ti": [2.7, 2.79, 2.84, 3.0, 3.2]}, "widening_over_the_clean_boundary_A": 0.11, "grains'_slide_from_the_start_A": 0.19, "largest_change_in_a_distance_under_3.5_A_from_the_start_A": 0.14, "guest's_Bader_charge_e": -0.06}, "notes_on_the_results": {"doubts": ["In r²SCAN and PBEsol and LAK this cell or the clean one lacks the second, refined self-consistent run, so their difference is less sure."]}}], "the_boundary": {"about": "In r²SCAN, for the clean boundary in the periodic bicrystal. A bond joins unlike atoms within 3.47 Å. An atom is disturbed if its neighbours lie, as a root mean square, over a tenth of the shortest bond from their places in either grain.", "lattice_constants_A": [4.779, 8.228, 8.521], "energy_J_m2": 1.369, "excess_volume_A3_per_A2": 0.21, "repeat's_area_A2": 35.8, "the_boundary's_plane_is": "no mirror or glide plane", "disturbed_atoms_per_nm2": 33.5, "net_bonds_missing_per_nm2": 5.6, "shortest_distances_A": {"bicrystal": {"Si–Si": 2.27, "Si–Ti": 2.44, "Ti–Ti": 3.12}, "bulk": {"Si–Si": 2.52, "Si–Ti": 2.55, "Ti–Ti": 3.19}}}, "structure_at_2.79_guests_per_nm2": {"guest's_place_among_the_atoms_between_counted_from_0": 26, "repeat_in_the_plane_A": [[4.7576, 0.0, 0.0], [-1.1574, 7.5218, 0.0]], "lower_crystal": {"fills_the_heights_below_A": 4.012, "vectors_A": [[-4.7576, 0.0, 0.0], [1.1574, -7.5218, 0.0], [-2.3574, 3.4055, 2.3408]], "atoms_A": [["Ti", 4.762, 3.46, 8.986], ["Ti", 5.941, 2.964, 6.06], ["Si", 8.276, 1.915, 2.754], ["Si", 5.963, 3.022, 3.515], ["Si", 8.342, 1.815, 5.27], ["Si", 3.539, 4.114, 6.85]]}, "atoms_between_A": [["Ti", 3.563, 4.17, 4.302], ["Si", 1.14, 0.708, 4.506], ["Si", 1.158, 5.32, 5.093], ["Si", 3.584, 1.812, 5.263], ["Si", 3.609, 6.429, 5.851], ["Ti", 1.184, 2.965, 6.053], ["Ti", 2.364, 0.05, 6.639], ["Si", 3.542, 4.114, 6.852], ["Si", -0.035, 1.204, 7.435], ["Si", 1.229, 5.212, 7.619], ["Si", 2.409, 2.315, 8.181], ["Ti", 3.576, 6.372, 8.391], ["Ti", 0.008, 3.447, 8.998], ["Si", 2.336, 0.01, 9.18], ["Si", 2.37, 4.611, 9.808], ["Si", 0.041, 1.082, 9.964], ["Si", 0.059, 5.733, 10.486], ["Ti", 2.37, 2.254, 10.719], ["Ti", 2.403, 6.837, 11.323], ["Si", -0.025, 3.43, 11.558], ["Si", 1.228, 0.493, 12.246], ["Si", 2.51, 4.476, 12.484], ["Si", 3.684, 1.55, 12.656], ["Ti", 0.064, 5.625, 12.971], ["Ti", 1.201, 2.662, 13.802], ["Si", 2.561, 6.74, 13.848], ["W", 0.122, 7.428, 14.978], ["Si", 3.489, 1.589, 14.98], ["Si", 1.234, 4.983, 15.121], ["Ti", 3.6, 4.136, 15.591], ["Si", 1.215, 2.659, 16.385], ["Ti", 2.468, 6.952, 16.407], ["Si", 0.043, 5.84, 17.125], ["Si", 3.545, 1.79, 17.377], ["Si", 2.383, 4.628, 17.825], ["Ti", 1.203, 0.652, 18.088], ["Ti", 0.07, 3.545, 18.632], ["Si", 2.458, 6.975, 18.903], ["Si", 2.419, 2.394, 19.487], ["Si", -0.002, 5.895, 19.633], ["Si", -0.015, 1.28, 20.221], ["Ti", 2.403, 4.75, 20.409], ["Ti", 2.379, 0.137, 21.013], ["Si", 0.044, 3.594, 21.193], ["Si", 3.628, 6.501, 21.805], ["Si", 2.365, 2.493, 21.982], ["Si", 1.185, 5.393, 22.553], ["Ti", 0.007, 1.342, 22.756], ["Ti", 3.588, 4.249, 23.342], ["Si", 2.407, 0.19, 23.553], ["Si", 1.226, 3.101, 24.142], ["Si", 3.56, 6.607, 24.31]], "upper_crystal": {"fills_the_heights_above_A": 24.603, "vectors_A": [[4.7576, 0.0, 0.0], [-1.1574, 7.5218, 0.0], [2.3574, -3.4055, 2.3408]], "atoms_A": [["Ti", -1.174, 4.25, 23.344], ["Ti", -2.353, 4.746, 20.418], ["Si", -4.688, 5.795, 17.112], ["Si", -2.375, 4.688, 17.873], ["Si", -4.754, 5.895, 19.628], ["Si", 0.048, 3.596, 21.208]]}}, "run_times": ["r²SCAN relaxation between two leads, in our DFT code (88 atoms): 13 s on one H200.", "r²SCAN relaxation of a bicrystal and its third vector, in our DFT code, 2 runs (144 atoms): 223 to 270 s each on 32 vCPUs (AMD EPYC 9755, Intel Xeon).", "r²SCAN relaxation between two leads, in our DFT code, 2 runs (88 to 176 atoms): 72 to 251 s each on 32 vCPUs (AMD EPYC, Intel Xeon).", "r²SCAN transmission in our DFT code, 3 runs (128 to 256 atoms): 1,041 to 3,259 s each on 32 vCPUs (AMD EPYC 9755, Intel Xeon).", "PBEsol transmission in our DFT code, 3 runs (128 to 256 atoms): 729 to 2,400 s each on 32 vCPUs (AMD EPYC, AMD EPYC 9755).", "LAK transmission in our DFT code, 3 runs (128 to 256 atoms): 1,408 to 9,219 s each on 32 vCPUs (AMD EPYC, Intel Xeon).", "r²SCAN relaxation of a bicrystal and its third vector, in our DFT code, 2 runs (72 atoms): 69 to 75 s each on 16 vCPUs (AMD EPYC, Intel Xeon 6975P-C)."]}